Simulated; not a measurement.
{"material": "Pa-3 CuS₂(100) on I4/mmm Gd₂BiO₂(001)", "family": "joints between two conductors", "design": {"substrate": "Gd2BiO2", "film": "CuS2", "fit": 1}, "method": "One abrupt interface between two stoichiometric slabs in vacuum, at 0 K, with the film strained to the substrate. Indices are on the axes of each space group's standard setting. Each crystal was relaxed beforehand in r²SCAN+rVV10 in VASP. The learned potential PET-MAD ranked its faces and endings, and with D3 chose the arrangement, and but for magnetic metals and some other magnets set the film's thinning and inner displacements and each slab's far face, which DFT holds as they are. r²SCAN+rVV10 in our DFT code (PAW, 480 eV, dipole correction) relaxed up to 6 Å on each side of the interface, and the same atoms of each slab alone, for up to three pairs of endings. The values are those of the pair with the highest work of separation less the cost of its two cuts, which is the potential's less what the bare slabs gain in DFT.", "check_against_measurements": {"summary": "The works were compared with published values for 30 pairs. The 6 pairs of solid elements, whose values rest on estimated surface energies, were 0.27 J/m² off (root mean square), but the 24 of a metal on a carbide, nitride or boride, mostly measured as liquid drops and then raised by 28% (the median by which the solid metals' calculated surface energies exceed their liquids' measured surface tensions), were 1.3 J/m² too high on average, and their differences hardly beat predicting none (1.15 against 1.26 J/m²). The work functions of 41 faces, nearly all of elements, were 0.31 eV off, and 0.11 eV too low on average. Works between other compounds, and the distance, are unchecked. About a fifth of the library was added after this comparison: most of its magnets, ordered alloys and semimetals, every crystal of over 24 atoms, and those with Pr, Nd or a noble gas.", "properties": {"work of separation": {"bar": "missed, with an error in a change of 1.18 J/m², against a bar of 0.45 and 1.44 for predicting no change", "least_change_taken_as_resolved": "1.45 J/m²"}, "contact potential": {"bar": "missed, with an error in a change of 0.41 eV, against a bar of 0.30 and 0.82 for predicting no change", "least_change_taken_as_resolved": "0.45 eV"}}}, "known_limit": "Where our DFT code holds a lanthanide's 4f shell in the core, it uses pslibrary's PAW files with an added f projector. That projector was set by agreement with VASP, so a repeat in VASP isn't wholly independent.", "warnings": ["The 4f electrons of Gd are held in the core, as for a trivalent atom, by pslibrary's PAW files with an added f projector that was set by agreement with VASP.", "Nothing tests how far the two crystals would react in time, or whether this interface could be grown. Other faces, endings or oxygen contents can give very different values."], "caution": "Some of these results are doubtful; see the notes after them.", "substrate": {"formula": "Gd2BiO2", "space_group": "I4/mmm", "lattice_lengths_A": [3.882, 3.882, 13.511], "face": "(001)", "cells_in_the_ending": 1, "outer_planes_before_relaxing": "Gd, O₂ at 1.1 Å, Gd at 2.3 Å", "on_the_relaxed_bare_face": "each element's outermost atom lies at a depth of 0.0 Å for Gd, 1.0 Å for O and 4.3 Å for Bi", "bare_work_function_eV": 4.0}, "film": {"formula": "CuS2", "space_group": "Pa-3", "lattice_lengths_A": [5.761, 5.761, 5.761], "face": "(100)", "cells_in_the_ending": 1, "outer_planes_before_relaxing": "S₂, Cu₂ at 0.6 Å, S₂ at 1.2 Å, S₂ at 2.9 Å", "on_the_relaxed_bare_face": "each element's outermost atom lies at a depth of 0.0 Å for S and 0.7 Å for Cu", "note": "The lattice lengths are the unstrained crystal's, and the bare levels the strained film's.", "bare_work_function_eV": 5.36}, "fit": "4 cells of CuS₂(100) on 9 of Gd₂BiO₂(001), with [001] along [010], in 135.6 Å² and 186 atoms; the film is strained by +1.1% and +1.1% in the plane and −0.9% along its normal", "values": {"work_of_separation_J_per_m2": 2.91, "shortest_distance_across_A": 2.73, "contact_potential_eV": 1.36}, "standard_errors": {}, "definitions": {"work_of_separation_J_per_m2": "The energy to part the interface into two relaxed slabs, with the film still strained.", "shortest_distance_across_A": "The shortest distance between an atom of the substrate and one of the film.", "contact_potential_eV": "The film's work function less the substrate's, on the bare faces that join."}, "search": ["the learned potential PET-MAD, with D3's dispersion, relaxed 32 placings of 2 pairs of endings, and has a work of separation of 3.11 J/m² for this one", "Gd₂BiO₂ ends, before relaxing and in one cell of its face, in Gd, O₂ at 1.1 Å, Gd at 2.3 Å", "CuS₂ ends, before relaxing and in one cell of its face, in S₂, Cu₂ at 0.6 Å, S₂ at 1.2 Å, S₂ at 2.9 Å", "the potential has no spin, and was given Y in place of Gd"], "other_endings": [], "bonding": "shortest distance across 2.73 Å (S–Gd, the film's atom first); contacts within 1.17 times their covalent radii and 0.7 Å of both atoms' shortest: S–Gd 21.4 per nm² at 2.73–3.42 Å, Cu–Gd 2.2 per nm² at 3.23–3.51 Å", "structure": {"cell_A": [[11.646, 0.0, 0.0], [0.0, 11.646, 0.0], [0.0, 0.0, 38.4]], "symbols": "Bi Gd O O Gd Bi Gd O O Gd Bi Gd O O Gd Bi Gd O O Gd Bi Gd O O Gd Bi Gd O O Gd Bi Gd O O Gd Bi Gd O O Gd Bi Gd O O Gd Bi Gd O O Gd Bi Gd O O Gd Bi Gd O O Gd Bi Gd O O Gd Bi Gd O O Gd Bi Gd O O Gd Bi Gd O O Gd Bi Gd O O Gd Bi Gd O O Gd S S Cu Cu S S S S Cu Cu S S S S Cu Cu S S S S Cu Cu S S S S Cu Cu S S S S Cu Cu S S S S Cu Cu S S S S Cu Cu S S S S Cu Cu S S S S Cu Cu S S S S Cu Cu S S S S Cu Cu S S S S Cu Cu S S S S Cu Cu S S S S Cu Cu S S S S Cu Cu S S", "substrate_atoms": 90, "positions_from_the_learned_potential_A": [[3.87, 3.88, 7.47], [1.93, 1.94, 9.93], [1.93, 3.88, 11.04], [3.87, 1.94, 11.04], [3.87, 3.88, 12.12], [1.94, 1.94, 14.32], [11.64, 0.04, 16.52], [3.86, 1.97, 17.67], [1.95, 3.89, 17.58], [1.9, 1.99, 18.76], [3.87, 7.76, 7.47], [1.93, 5.82, 9.93], [1.93, 7.77, 11.04], [3.87, 5.82, 11.04], [3.87, 7.77, 12.12], [1.94, 5.82, 14.32], [11.62, 3.89, 16.54], [3.89, 5.82, 17.6], [1.95, 7.79, 17.66], [1.96, 5.82, 18.68], [3.87, 11.65, 7.47], [1.93, 9.71, 9.93], [1.93, 0.0, 11.04], [3.87, 9.71, 11.04], [3.87, 0.0, 12.12], [1.94, 9.71, 14.32], [0.02, 7.78, 16.52], [3.87, 9.72, 17.55], [1.93, 0.04, 17.62], [1.96, 9.77, 18.72], [7.76, 3.88, 7.47], [5.81, 1.94, 9.93], [5.81, 3.88, 11.04], [7.75, 1.94, 11.04], [7.75, 3.88, 12.12], [5.82, 1.94, 14.32], [3.85, 0.05, 16.51], [7.77, 1.96, 17.61], [5.82, 3.89, 17.6], [5.83, 1.97, 18.69], [7.76, 7.76, 7.47], [5.81, 5.82, 9.93], [5.81, 7.77, 11.04], [7.75, 5.82, 11.04], [7.75, 7.77, 12.12], [5.82, 5.82, 14.32], [3.87, 3.88, 16.5], [7.74, 5.83, 17.61], [5.79, 7.76, 17.76], [5.82, 5.76, 18.75], [7.76, 11.65, 7.47], [5.81, 9.71, 9.93], [5.81, 0.0, 11.04], [7.75, 9.71, 11.04], [7.75, 0.0, 12.12], [5.82, 9.71, 14.32], [3.88, 7.76, 16.53], [7.76, 9.73, 17.74], [5.81, 0.02, 17.64], [5.75, 9.76, 18.68], [11.64, 3.88, 7.47], [9.69, 1.94, 9.93], [9.7, 3.88, 11.04], [11.64, 1.94, 11.04], [11.64, 3.88, 12.12], [9.71, 1.94, 14.32], [7.78, 11.64, 16.55], [11.63, 1.96, 17.66], [9.7, 3.88, 17.66], [9.68, 1.92, 18.78], [11.64, 7.76, 7.47], [9.69, 5.82, 9.93], [9.7, 7.77, 11.04], [11.64, 5.82, 11.04], [11.64, 7.77, 12.12], [9.71, 5.82, 14.32], [7.78, 3.89, 16.51], [11.64, 5.84, 17.64], [9.69, 7.8, 17.58], [9.68, 5.87, 18.66], [11.64, 11.65, 7.47], [9.69, 9.71, 9.93], [9.7, 0.0, 11.04], [11.64, 9.71, 11.04], [11.64, 0.0, 12.12], [9.71, 9.71, 14.32], [7.72, 7.81, 16.57], [0.02, 9.73, 17.58], [9.72, 0.01, 17.63], [9.79, 9.7, 18.74], [9.94, 2.29, 30.93], [7.02, 0.62, 30.93], [9.27, 5.94, 30.14], [6.35, 2.79, 30.14], [8.68, 3.51, 29.88], [11.6, 5.23, 29.87], [11.49, 2.3, 27.98], [8.58, 0.61, 27.98], [6.27, 5.8, 27.48], [9.18, 2.94, 27.48], [6.87, 3.5, 26.86], [9.78, 5.24, 26.87], [9.77, 2.29, 24.97], [6.86, 0.63, 24.96], [9.16, 5.76, 24.69], [6.21, 2.94, 24.71], [8.43, 3.52, 24.01], [11.38, 5.27, 23.83], [11.3, 2.21, 21.0], [7.74, 0.98, 20.88], [5.8, 5.91, 21.92], [8.07, 2.96, 21.89], [6.12, 3.65, 20.91], [9.25, 4.67, 21.01], [4.11, 2.29, 30.93], [1.2, 0.62, 30.93], [3.44, 5.94, 30.14], [0.53, 2.79, 30.14], [2.86, 3.51, 29.88], [5.77, 5.23, 29.87], [5.67, 2.3, 27.98], [2.75, 0.61, 27.98], [0.45, 5.8, 27.48], [3.36, 2.94, 27.48], [1.04, 3.5, 26.86], [3.96, 5.24, 26.87], [3.92, 2.31, 24.95], [1.03, 0.63, 25.03], [3.26, 5.79, 24.74], [0.37, 3.03, 24.68], [2.62, 3.58, 23.95], [5.57, 5.2, 24.04], [4.59, 2.24, 21.14], [2.11, 0.24, 20.88], [0.24, 5.93, 21.69], [2.92, 3.59, 21.74], [0.94, 3.89, 20.74], [3.75, 5.57, 20.88], [9.94, 8.11, 30.93], [7.02, 6.45, 30.93], [9.27, 0.12, 30.14], [6.35, 8.61, 30.14], [8.68, 9.33, 29.88], [11.6, 11.05, 29.87], [11.49, 8.13, 27.98], [8.58, 6.43, 27.98], [6.27, 11.62, 27.48], [9.18, 8.76, 27.48], [6.87, 9.32, 26.86], [9.78, 11.06, 26.87], [9.79, 8.12, 25.05], [6.86, 6.4, 25.09], [9.15, 11.59, 24.69], [6.22, 8.77, 24.56], [8.56, 9.28, 23.9], [11.39, 11.04, 23.99], [10.65, 7.74, 20.86], [7.88, 6.28, 20.94], [5.86, 11.52, 21.66], [8.73, 8.33, 21.84], [6.81, 9.31, 21.16], [9.45, 11.38, 20.9], [4.11, 8.11, 30.93], [1.2, 6.45, 30.93], [3.44, 0.12, 30.14], [0.53, 8.61, 30.14], [2.86, 9.33, 29.88], [5.77, 11.05, 29.87], [5.67, 8.13, 27.98], [2.75, 6.43, 27.98], [0.45, 11.62, 27.48], [3.36, 8.76, 27.48], [1.04, 9.32, 26.86], [3.96, 11.06, 26.87], [3.86, 8.15, 25.13], [1.0, 6.47, 24.95], [3.32, 11.62, 24.69], [0.4, 8.8, 24.69], [2.65, 9.39, 24.01], [5.55, 11.11, 23.9], [5.54, 8.15, 22.34], [2.28, 7.08, 21.13], [11.6, 0.07, 21.88], [3.43, 8.82, 21.98], [0.22, 9.47, 20.83], [3.86, 10.66, 20.74]], "relaxed_positions_A": [[3.87, 3.88, 7.47], [1.93, 1.94, 9.93], [1.93, 3.88, 11.04], [3.87, 1.94, 11.04], [3.87, 3.88, 12.12], [1.94, 1.94, 14.32], [11.67, 0.02, 16.6], [3.87, 1.94, 17.71], [1.97, 3.87, 17.65], [1.95, 1.98, 18.91], [3.87, 7.76, 7.47], [1.93, 5.82, 9.93], [1.93, 7.77, 11.04], [3.87, 5.82, 11.04], [3.87, 7.77, 12.12], [1.94, 5.82, 14.32], [11.65, 3.86, 16.6], [3.92, 5.8, 17.67], [1.96, 7.77, 17.71], [1.98, 5.81, 18.77], [3.87, 11.65, 7.47], [1.93, 9.71, 9.93], [1.93, 0.0, 11.04], [3.87, 9.71, 11.04], [3.87, 0.0, 12.12], [1.94, 9.71, 14.32], [0.02, 7.77, 16.57], [3.88, 9.69, 17.64], [1.95, 0.02, 17.74], [1.97, 9.73, 18.87], [7.76, 3.88, 7.47], [5.81, 1.94, 9.93], [5.81, 3.88, 11.04], [7.75, 1.94, 11.04], [7.75, 3.88, 12.12], [5.82, 1.94, 14.32], [3.86, 0.01, 16.57], [7.78, 1.94, 17.69], [5.84, 3.87, 17.68], [5.82, 1.94, 18.81], [7.76, 7.76, 7.47], [5.81, 5.82, 9.93], [5.81, 7.77, 11.04], [7.75, 5.82, 11.04], [7.75, 7.77, 12.12], [5.82, 5.82, 14.32], [3.9, 3.86, 16.54], [7.76, 5.81, 17.69], [5.81, 7.74, 17.82], [5.84, 5.74, 18.87], [7.76, 11.65, 7.47], [5.81, 9.71, 9.93], [5.81, 0.0, 11.04], [7.75, 9.71, 11.04], [7.75, 0.0, 12.12], [5.82, 9.71, 14.32], [3.9, 7.74, 16.57], [7.77, 9.71, 17.81], [5.82, -0.0, 17.7], [5.77, 9.73, 18.8], [11.64, 3.88, 7.47], [9.69, 1.94, 9.93], [9.7, 3.88, 11.04], [11.64, 1.94, 11.04], [11.64, 3.88, 12.12], [9.71, 1.94, 14.32], [7.79, 11.63, 16.61], [11.65, 1.94, 17.76], [9.72, 3.86, 17.72], [9.69, 1.91, 18.9], [11.64, 7.76, 7.47], [9.69, 5.82, 9.93], [9.7, 7.77, 11.04], [11.64, 5.82, 11.04], [11.64, 7.77, 12.12], [9.71, 5.82, 14.32], [7.8, 3.86, 16.56], [11.66, 5.83, 17.7], [9.7, 7.78, 17.66], [9.71, 5.83, 18.79], [11.64, 11.65, 7.47], [9.69, 9.71, 9.93], [9.7, 0.0, 11.04], [11.64, 9.71, 11.04], [11.64, 0.0, 12.12], [9.71, 9.71, 14.32], [7.75, 7.78, 16.62], [0.04, 9.71, 17.69], [9.73, -0.01, 17.72], [9.8, 9.69, 18.87], [9.9, 2.3, 31.07], [6.99, 0.64, 31.07], [9.23, 5.96, 30.28], [6.32, 2.81, 30.28], [8.65, 3.52, 30.01], [11.56, 5.24, 30.01], [11.45, 2.32, 28.12], [8.54, 0.62, 28.12], [6.23, 5.81, 27.62], [9.15, 2.95, 27.62], [6.83, 3.51, 27.0], [9.74, 5.25, 27.01], [9.73, 2.33, 25.18], [6.83, 0.65, 25.14], [9.16, 5.79, 24.83], [6.21, 2.94, 24.81], [8.42, 3.55, 24.17], [11.34, 5.31, 23.95], [11.34, 2.23, 21.14], [7.67, 0.96, 21.0], [5.82, 5.9, 22.1], [7.83, 2.89, 22.14], [5.96, 3.65, 21.05], [9.11, 4.48, 21.09], [4.08, 2.3, 31.07], [1.16, 0.64, 31.07], [3.41, 5.96, 30.28], [0.49, 2.81, 30.28], [2.82, 3.52, 30.01], [5.74, 5.24, 30.01], [5.63, 2.32, 28.12], [2.72, 0.62, 28.12], [0.41, 5.81, 27.62], [3.32, 2.95, 27.62], [1.01, 3.51, 27.0], [3.92, 5.25, 27.01], [3.88, 2.34, 25.05], [0.98, 0.64, 25.23], [3.22, 5.82, 24.87], [0.37, 3.04, 24.8], [2.58, 3.65, 24.1], [5.56, 5.18, 24.23], [4.32, 2.31, 21.16], [2.13, 0.2, 21.07], [0.35, 6.03, 21.87], [2.79, 3.79, 21.89], [0.84, 4.02, 20.8], [3.77, 5.71, 20.99], [9.9, 8.13, 31.07], [6.99, 6.46, 31.07], [9.23, 0.13, 30.28], [6.32, 8.63, 30.28], [8.65, 9.35, 30.01], [11.56, 11.07, 30.01], [11.45, 8.14, 28.12], [8.54, 6.45, 28.12], [6.23, 11.64, 27.62], [9.15, 8.78, 27.62], [6.83, 9.34, 27.0], [9.74, 11.07, 27.01], [9.75, 8.16, 25.23], [6.83, 6.37, 25.31], [9.14, 11.62, 24.82], [6.22, 8.79, 24.77], [8.56, 9.32, 24.05], [11.38, 11.05, 24.16], [10.63, 7.73, 20.99], [7.86, 6.21, 21.04], [5.98, 11.31, 21.79], [8.74, 8.31, 22.01], [6.8, 9.17, 21.3], [9.46, 11.44, 21.03], [4.08, 8.13, 31.07], [1.16, 6.46, 31.07], [3.41, 0.13, 30.28], [0.49, 8.63, 30.28], [2.82, 9.35, 30.01], [5.74, 11.07, 30.01], [5.63, 8.14, 28.12], [2.72, 6.45, 28.12], [0.41, 11.64, 27.62], [3.32, 8.78, 27.62], [1.01, 9.34, 27.0], [3.92, 11.07, 27.01], [3.81, 8.17, 25.31], [0.94, 6.49, 25.13], [3.32, 11.66, 24.81], [0.39, 8.81, 24.81], [2.63, 9.42, 24.16], [5.55, 11.12, 24.04], [5.57, 8.12, 22.64], [2.3, 7.25, 21.18], [11.62, 0.11, 22.04], [3.5, 8.88, 22.17], [0.17, 9.5, 20.99], [3.93, 10.67, 20.86]], "largest_force_eV_per_A": 0.038}, "notes_on_the_results": {"warnings": ["The joined cell has rearranged, moving an atom of S in CuS₂ by 1.9 Å, and another search could end elsewhere."]}, "run_times": ["structure search with the learned potential PET-MAD and D3 (186 atoms): 379 s on 16 vCPUs (AMD EPYC).", "r²SCAN+rVV10 relaxation of a slab in our DFT code, 2 runs (90 to 186 atoms): 1,100 to 2,815 s each on 16 vCPUs (AMD EPYC, Intel Xeon).", "r²SCAN+rVV10 single point of a slab in our DFT code (186 atoms): 1,935 s on 60 vCPUs (Intel Xeon).", "r²SCAN+rVV10 single point of a slab in our DFT code (90 atoms): 1,021 s on 16 vCPUs (Intel Xeon).", "r²SCAN+rVV10 relaxation of a slab in our DFT code (96 atoms): 62 s on 16 vCPUs (Intel Xeon).", "r²SCAN+rVV10 single point of a slab in our DFT code (96 atoms): 102 s on 16 vCPUs (Intel Xeon)."]}